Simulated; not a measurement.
{"formula": "YMgRhSi2", "space_group": "C2/m", "property": "orbital make-up of the electronic states", "method": {"name": "r²SCAN, with Löwdin's projections of the states", "program": "our DFT code", "known_error": "In our tests on 61 crystals, our DFT code and VASP agreed within 0.05 eV on a centre and 1 point on a share nine times in ten, but another choice of orbitals often changes a share by 10 to 60% of itself, and typically moves a centre by 0.1 eV, or by 0.3 for an early metal's d and 0.7 for a metal's p."}, "notes": ["Our DFT code projects the states on free atoms' orbitals, made orthogonal by Löwdin's method, and our own script averages over energy, so counts and shares are approximate.", "A shell's centre is the mean energy of the middle 80% of its filled states, over all its element's atoms, and its marks are the means around their 10% and 90% points. Its count includes its share of the bonds, so a formally empty shell has one too.", "Energies are from the Fermi level, and states are counted down to −12 eV, or −17 for Y 4d and Si 3p. A shell may have gaps between its marks, so its centre is a mean and needn't be a level. Weight in a distant band can pull a mark far out, and the centre too.", "Densities of states are of both spins, and are converged to about 5%, except beside narrow peaks and in dips. Those at the Fermi level are averaged over about 0.1 eV, so beside a steep edge they take in its tail.", "The rest of the states lies in shells that aren't named, such as most elements' outer s, or in no orbital, as between the atoms. Most metals' empty p shells aren't projected on, so their neighbours' counts and shares take in part of that weight.", "The d shell of Y is wide enough to take in part of the neighbours' states, so its weight in the filled states and at the Fermi level can be too high."], "values": {"filled_shells": {"Y 4d": {"electrons_per_atom": 2.3, "centre_eV": -2.72, "lower_mark_eV": -7.4, "upper_mark_eV": -0.4}, "Rh 4d": {"electrons_per_atom": 8.4, "centre_eV": -3.16, "lower_mark_eV": -5.1, "upper_mark_eV": -1.2}, "Si 3p": {"electrons_per_atom": 3.2, "centre_eV": -3.3, "lower_mark_eV": -6.0, "upper_mark_eV": -0.8}}, "states_at_the_fermi_level_per_eV_per_atom": 0.41, "mean_states_per_eV_per_atom_in_ranges_from_the_fermi_level": {"−1.5 to 0 eV": 0.5, "−0.3 to 0 eV": 0.39, "0 to 0.3 eV": 0.4, "0 to 1.5 eV": 0.38}, "shares_at_the_fermi_level_percent": {"Si 3p": 31, "Rh 4d": 29, "Y 4d": 29, "the rest": 11}, "states_at_the_fermi_level_per_eV_per_atom_of_its_element": {"Y 4d": 0.59, "Rh 4d": 0.6, "Si 3p": 0.32}}, "structure": {"cell": {"a": 10.461, "b": 4.174, "c": 9.887, "beta": 121.48}, "sites": [["Y", "4i", 0.0186, 0, 0.1916], ["Mg", "4i", 0.1753, 0, 0.6072], ["Rh", "4i", 0.2734, 0, 0.1246], ["Si", "4i", 0.3584, 0, 0.9372], ["Si", "4i", 0.4914, 0, 0.6165]], "relaxed_in": "r²SCAN", "starting_structure": "a calculated one from the Open Quantum Materials Database"}, "ground_state": {"method": "r²SCAN", "program": "our DFT code", "energy_above_hull_meV_per_atom": 107, "magnetic_order": "none"}, "notes_on_the_results": {"notes": ["Within 1.5 eV of the Fermi level the density of states, per eV and atom and averaged over about 0.1 eV, is highest (0.60) at −1.30 eV. Within 1.5 eV of the Fermi level it is lowest (0.23) at +0.85 eV."]}, "run_times": {"this_property": ["Our DFT code, r²SCAN single point with density of states (10 atoms, 9×9×9 k-mesh, 17×17×17 k-mesh for the density of states): 69 s on 16 vCPUs (Intel Xeon)."]}}